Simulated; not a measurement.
{"formula": "C12H13BF2O4", "space_group": "P-1", "property": "Bader charges", "method": {"name": "r²SCAN+rVV10, with Bader's analysis of the density", "program": "our DFT code", "known_error": "In our tests on over 100 crystals, our DFT code's and VASP's mean charges of an element differed by 0.01 e in the median, and by about 0.3 e at most, in perchlorates, where our DFT code's match a calculation with all the electrons."}, "notes": ["Sites are numbered by element in the order of the structure's list, and are given only where an element's atoms differ by 0.05 e or more.", "A Bader charge is not an oxidation state: in a salt it's usually smaller, and in an alloy it also counts how the atoms share the space.", "Our own script averages the atoms' charges, and gives any maximum of the density on a bond between two like atoms of a non-metal or metalloid to those atoms.", "The remaining notes are on the crystal's structure and ground state.", "In a crystal of molecules, the gap in r²SCAN+rVV10 was typically 35 to 45% narrower than by G₀W₀ in our tests."], "values": {"mean_charges_e": {"C": 0.29, "H": 0.06, "B": 2.48, "O": -1.26, "F": -0.86}, "charges_of_unlike_sites_e": {"C1": -0.01, "C2": 0.55, "C3": -0.01, "C4": 0.4, "C5": 0.0, "C6": -0.01, "C7": 0.44, "C8": 0.01, "C9": -0.03, "C10": 1.39, "C11": 0.08, "C12": 0.66, "H1": 0.07, "H2": 0.05, "H3": 0.07, "H4": 0.07, "H5": 0.06, "H6": 0.05, "H7": 0.08, "H8": 0.05, "H9": 0.08, "H10": 0.1, "H11": 0.04, "H12": 0.01, "H13": 0.07, "O1": -1.16, "O2": -1.36, "O3": -1.36, "O4": -1.15}, "mean_basin_volumes_Å3": {"C": 9.4, "H": 6.5, "B": 1.1, "O": 14.5, "F": 15.8}}, "structure": {"cell": {"a": 6.678, "b": 8.466, "c": 11.406, "alpha": 82.01, "beta": 80.63, "gamma": 65.34}, "sites": [["C", "2i", -0.0044, 0.2271, 0.093], ["C", "2i", 0.0203, 0.3432, 0.1597], ["C", "2i", 0.1417, 0.1682, 0.9923], ["C", "2i", 0.2121, 0.1871, 0.4825], ["C", "2i", 0.1907, 0.4012, 0.123], ["C", "2i", 0.2527, 0.3236, 0.5336], ["C", "2i", 0.282, 0.656, 0.6969], ["C", "2i", 0.315, 0.2225, 0.9554], ["C", "2i", 0.3354, 0.341, 0.0226], ["C", "2i", 0.3682, 0.0206, 0.3129], ["C", "2i", 0.4707, 0.0349, 0.784], ["C", "2i", 0.4724, 0.1584, 0.8509], ["H", "2i", 0.0454, 0.2356, 0.4568], ["H", "2i", 0.137, 0.8166, 0.8807], ["H", "2i", 0.1166, 0.0812, 0.9408], ["H", "2i", 0.1458, 0.3577, 0.6173], ["H", "2i", 0.2416, 0.0695, 0.5425], ["H", "2i", 0.2116, 0.798, 0.6806], ["H", "2i", 0.2049, 0.4931, 0.1753], ["H", "2i", 0.2168, 0.4404, 0.4724], ["H", "2i", 0.3607, 0.5955, 0.614], ["H", "2i", 0.3478, -0.0188, 0.8031], ["H", "2i", 0.4049, 0.6141, 0.7599], ["H", "2i", 0.4247, 0.2761, 0.5517], ["H", "2i", 0.4691, 0.3836, -0.0056], ["B", "2i", 0.2148, 0.8163, 0.2841], ["O", "2i", 0.1106, 0.5955, 0.7398], ["O", "2i", 0.216, 0.9621, 0.3451], ["O", "2i", 0.3769, 0.7764, 0.1766], ["O", "2i", 0.3712, 0.1384, 0.375], ["F", "2i", 0.0046, 0.8678, 0.2524], ["F", "2i", 0.2671, 0.6707, 0.3643]], "relaxed_in": "r²SCAN+rVV10", "starting_structure": "a measured one from the Crystallography Open Database"}, "ground_state": {"method": "r²SCAN+rVV10", "program": "our DFT code", "energy_above_hull_meV_per_atom": 172, "magnetic_order": "none"}, "notes_on_the_results": {"notes": ["The remaining notes are on the crystal's structure and ground state.", "Its volume ends 9% smaller than in the measured structure from which it began. The calculation leaves out thermal and zero-point expansion."]}, "run_times": {"this_property": ["Our DFT code, r²SCAN+rVV10 single point with Bader charges (64 atoms, 80 k-points): 35 s on 16 vCPUs (AMD EPYC)."]}}